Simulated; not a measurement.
{"formula": "Ca7Ga3N2", "space_group": "Cmmm", "property": "plasma frequency and Fermi velocity", "method": {"name": "r²SCAN", "program": "The DFT code and BoltzTraP2 26.3.1", "known_error": "In our tests on 28 metals, its plasma frequencies missed the measured ones by 13% in the median and were mostly too high, most of all in the magnets Fe and FeSn, at 1.7 and 2.6 times the measured."}, "notes": ["BoltzTraP2 interpolated the bands from 362 irreducible k-points. The sums over the Fermi surface are at 300 K, without spin–orbit coupling. The plasma frequency is Drude's, unscreened. All electrons are taken to have one mean free path λ, which isn't calculated. Correlations that make electrons heavier are left out."], "structure": {"cell": {"a": 4.761, "b": 24.088, "c": 4.824}, "sites": [["Ca", "2a", 0, 0, 0], ["Ca", "4i", 0, 0.1993, 0], ["Ca", "4i", 0, 0.3988, 0], ["Ca", "4j", 0, 0.1002, 0.5], ["Ga", "2c", 0.5, 0, 0.5], ["Ga", "4j", 0, 0.2843, 0.5], ["N", "4i", 0, 0.1036, 0]], "relaxed_in": "r²SCAN", "starting_structure": "a calculated one, made by putting other elements into a structure from the Materials Project or the Crystallography Open Database and relaxing it with the learned potential PET-OMat"}, "values": {"plasma_frequency_eV": 2.99, "rms_fermi_velocity_1e5_m_per_s": 4.18, "resistivity_times_mean_free_path_1e-16_ohm_m2": 23.9, "lowest_plasma_frequency_eV": 2.22, "highest_plasma_frequency_eV": 3.42, "resistivity_times_mean_free_path_along_best_axis_1e-16_ohm_m2": 18.7, "resistivity_times_mean_free_path_along_worst_axis_1e-16_ohm_m2": 41.9}, "ground_state": {"method": "r²SCAN", "program": "dft", "energy_above_hull_meV_per_atom": 19, "magnetic_order": "none"}, "notes_on_the_results": {"notes": ["The plasma frequency is 3.42 eV along c, 3.19 along a and 2.22 along b, with a root mean square of 2.99. On their own k-mesh, these sums have 0.45 states per eV and atom at the Fermi level.", "The resistivity times λ is 18.7 × 10⁻¹⁶ Ω m² along c, 20.9 along a and 41.9 along b, with a harmonic mean of 23.9."]}, "run_times": {"this_property": ["r²SCAN single point with band energies, 5 runs (12 atoms, 160 k-points): from 15 s (bands at 135 k-points) to 22 s (bands at 320 k-points) on 16 vCPUs (AMD EPYC), summing to 88 s.", "BoltzTraP2, band interpolation and Boltzmann transport, 3 runs (12 atoms, 6 bands): from 3 s (65 irreducible k-points) to 3 s (362 irreducible k-points) on 4 vCPUs (AMD EPYC), summing to 9 s.", "Together these used 24 vCPU-minutes."]}}